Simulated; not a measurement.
{"material": "amorphous Ti₀.₆Hf₀.₄O₁.₄₅N₀.₃₆ on 4H-SiC", "family": "amorphous insulators on GaN and silicon carbide", "design": {"channel": "4H-SiC", "host": "Ti", "guest": "Hf", "share": 0.4, "nitrogen": 0.2}, "what": "one periodic stack of amorphous Ti₀.₆Hf₀.₄O₁.₄₅N₀.₃₆ and 4H-SiC(0001), with two interfaces", "formula": "Hf14Ti21C120H24N14O61Si120", "method": "Quenched from the melt with the learned potential PET-MAD, and partly relaxed in r²SCAN with the channel's inner planes held. The barriers use this stack's line-up, HSE06 edges for the channel, and dielectric-dependent PBE0 edges for the vibrating glass. The channel is two mirrored halves, whose backs are capped with hydrogen and face each other across a gap.", "check_against_measurements": {"summary": "Barriers for holes were compared with 18 photoemission values from three groups, mostly of simple oxides on GaN. A change of insulator within one group's values was 0.63 eV off, against 1.03 eV for predicting no change, but among the metal oxides alone it was hardly better than predicting no change. Barriers for electrons failed the same check (1.6 eV off, no better than no change), and oxynitrides, the interface's own dipole and the other properties are unchecked.", "properties": {"barrier for holes": {"bar": "missed, with an error in a change of 0.63 eV, where 0.5 was allowed and predicting no change gives 1.03", "least_change_taken_as_resolved": "0.65 eV"}}, "failed": {"barrier for electrons": "an error in a change of 1.63 eV, against a bar of 0.50 and 1.60 for predicting no change"}}, "known_limit": "Against 12 measured cases on GaN and SiC, ten of this method's conduction edges were within about 0.8 eV, as often high as low. MgO's was about 3 eV too low, and that of an oxide of Al and Ti 1.5 eV too high. So a change in the barrier for electrons between insulators was no better than predicting none.", "caveats": ["By our own rule, a cell is partly crystallised if its cations' strongest Bragg peak is over half a perfect crystal's. Glassy ones have 0.15 to 0.4 of it, and some lie between.", "The hybrid's gaps of these glasses can miss those of real films by about 2 eV either way. Silica's is 9.9 eV against a measured 8.9 (Afanas'ev and Stesmans, 2000), and MgO's barriers on GaN are 2.3 eV for holes and 0.1 for electrons, against a measured 1.2 and 2.8 (Supardan and colleagues, 2019)."], "quench_ps": 13.8, "partly_crystallised": false, "strongest_bragg_peak_of_the_cations": 0.36, "barriers_ev": {"electrons": -0.456, "holes": 0.897}, "r2scan_gap_at_one_k_point_ev": 1.909, "largest_force_left_ev_angstrom": 0.059, "structure_from_learned_potential": {"lattice_angstrom": [[9.228, 5.328, 0.0], [-9.228, 5.328, 0.0], [0.0, 0.0, 43.284]], "sites_fractional": [["Si", 0.0065, 0.5129, 0.6334], ["Si", 0.1679, 0.842, 0.6342], ["Si", 0.0003, 0.0053, 0.6337], ["Si", 0.1663, 0.3371, 0.6313], ["Si", 0.3369, 0.6738, 0.6326], ["Si", 0.3324, 0.171, 0.6343], ["Si", 0.5013, 0.5076, 0.6327], ["Si", 0.668, 0.8388, 0.633], ["Si", 0.5056, 0.0081, 0.6353], ["Si", 0.6706, 0.3422, 0.6327], ["Si", 0.836, 0.6747, 0.6335], ["Si", 0.8337, 0.1753, 0.6332], ["C", 0.1714, 0.6765, 0.6191], ["C", 0.3372, 0.0057, 0.6202], ["C", 0.1667, 0.1697, 0.6184], ["C", 0.3336, 0.505, 0.6182], ["C", 0.5031, 0.841, 0.619], ["C", 0.5006, 0.338, 0.6196], ["C", 0.6694, 0.6733, 0.6182], ["C", 0.8345, 0.0072, 0.6196], ["C", 0.6675, 0.1733, 0.6188], ["C", 0.8371, 0.5081, 0.6185], ["C", 0.0018, 0.8398, 0.6187], ["C", 0.0002, 0.3409, 0.6187], ["Si", 0.1673, 0.6684, 0.5752], ["Si", 0.3342, 0.0008, 0.5758], ["Si", 0.1666, 0.1665, 0.5749], ["Si", 0.3334, 0.5009, 0.5747], ["Si", 0.5005, 0.8349, 0.5752], ["Si", 0.4999, 0.3338, 0.5754], ["Si", 0.6673, 0.6678, 0.5749], ["Si", 0.8335, 0.0012, 0.5753], ["Si", 0.6665, 0.1675, 0.5751], ["Si", 0.8339, 0.5015, 0.575], ["Si", 0.0002, 0.8343, 0.5752], ["Si", 0.9995, 0.3345, 0.575], ["C", 0.1667, 0.5, 0.5605], ["C", 0.3333, 0.8333, 0.5605], ["C", 0.1667, 1.0, 0.5605], ["C", 0.3333, 0.3333, 0.5605], ["C", 0.5, 0.6667, 0.5605], ["C", 0.5, 0.1667, 0.5605], ["C", 0.6667, 0.5, 0.5605], ["C", 0.8333, 0.8333, 0.5605], ["C", 0.6667, 1.0, 0.5605], ["C", 0.8333, 0.3333, 0.5605], ["C", 0.0, 0.6667, 0.5605], ["C", 0.0, 0.1667, 0.5605], ["Si", 0.1667, 0.5, 0.5168], ["Si", 0.3333, 0.8333, 0.5168], ["Si", 0.1667, 1.0, 0.5168], ["Si", 0.3333, 0.3333, 0.5168], ["Si", 0.5, 0.6667, 0.5168], ["Si", 0.5, 0.1667, 0.5168], ["Si", 0.6667, 0.5, 0.5168], ["Si", 0.8333, 0.8333, 0.5168], ["Si", 0.6667, 1.0, 0.5168], ["Si", 0.8333, 0.3333, 0.5168], ["Si", 0.0, 0.6667, 0.5168], ["Si", 0.0, 0.1667, 0.5168], ["C", 0.1667, 0.6667, 0.5022], ["C", 0.3333, 0.0, 0.5022], ["C", 0.1667, 0.1667, 0.5022], ["C", 0.3333, 0.5, 0.5022], ["C", 0.5, 0.8333, 0.5022], ["C", 0.5, 0.3333, 0.5022], ["C", 0.6667, 0.6667, 0.5022], ["C", 0.8333, 0.0, 0.5022], ["C", 0.6667, 0.1667, 0.5022], ["C", 0.8333, 0.5, 0.5022], ["C", 0.0, 0.8333, 0.5022], ["C", 0.0, 0.3333, 0.5022], ["Si", 0.1667, 0.6667, 0.4586], ["Si", 0.3333, 0.0, 0.4586], ["Si", 0.1667, 0.1667, 0.4586], ["Si", 0.3333, 0.5, 0.4586], ["Si", 0.5, 0.8333, 0.4586], ["Si", 0.5, 0.3333, 0.4586], ["Si", 0.6667, 0.6667, 0.4586], ["Si", 0.8333, 0.0, 0.4586], ["Si", 0.6667, 0.1667, 0.4586], ["Si", 0.8333, 0.5, 0.4586], ["Si", 0.0, 0.8333, 0.4586], ["Si", 0.0, 0.3333, 0.4586], ["C", 1.0, 0.5, 0.4442], ["C", 0.1667, 0.8333, 0.4442], ["C", 0.0, 0.0, 0.4442], ["C", 0.1667, 0.3333, 0.4442], ["C", 0.3333, 0.6667, 0.4442], ["C", 0.3333, 0.1667, 0.4442], ["C", 0.5, 0.5, 0.4442], ["C", 0.6667, 0.8333, 0.4442], ["C", 0.5, 1.0, 0.4442], ["C", 0.6667, 0.3333, 0.4442], ["C", 0.8333, 0.6667, 0.4442], ["C", 0.8333, 0.1667, 0.4442], ["Si", 1.0, 0.5, 0.4004], ["Si", 0.1667, 0.8333, 0.4004], ["Si", 0.0, 0.0, 0.4004], ["Si", 0.1667, 0.3333, 0.4004], ["Si", 0.3333, 0.6667, 0.4004], ["Si", 0.3333, 0.1667, 0.4004], ["Si", 0.5, 0.5, 0.4004], ["Si", 0.6667, 0.8333, 0.4004], ["Si", 0.5, 1.0, 0.4004], ["Si", 0.6667, 0.3333, 0.4004], ["Si", 0.8333, 0.6667, 0.4004], ["Si", 0.8333, 0.1667, 0.4004], ["C", 0.1667, 0.6667, 0.3859], ["C", 0.3333, 0.0, 0.3859], ["C", 0.1667, 0.1667, 0.3859], ["C", 0.3333, 0.5, 0.3859], ["C", 0.5, 0.8333, 0.3859], ["C", 0.5, 0.3333, 0.3859], ["C", 0.6667, 0.6667, 0.3859], ["C", 0.8333, 0.0, 0.3859], ["C", 0.6667, 0.1667, 0.3859], ["C", 0.8333, 0.5, 0.3859], ["C", 0.0, 0.8333, 0.3859], ["C", 0.0, 0.3333, 0.3859], ["H", 0.1667, 0.6667, 0.3611], ["H", 0.3333, 0.0, 0.3611], ["H", 0.1667, 0.1667, 0.3611], ["H", 0.3333, 0.5, 0.3611], ["H", 0.5, 0.8333, 0.3611], ["H", 0.5, 0.3333, 0.3611], ["H", 0.6667, 0.6667, 0.3611], ["H", 0.8333, 0.0, 0.3611], ["H", 0.6667, 0.1667, 0.3611], ["H", 0.8333, 0.5, 0.3611], ["H", 0.0, 0.8333, 0.3611], ["H", 0.0, 0.3333, 0.3611], ["Si", 0.0014, 0.5028, 0.9996], ["Si", 0.1728, 0.8365, 0.0008], ["Si", 0.0007, 0.9959, 0.0003], ["Si", 0.1661, 0.3314, 0.9995], ["Si", 0.3326, 0.6656, 0.0004], ["Si", 0.3312, 0.1647, 0.9993], ["Si", 0.4958, 0.4982, 0.9989], ["Si", 0.6652, 0.8313, 0.0001], ["Si", 0.5041, 0.0018, 0.0003], ["Si", 0.6675, 0.331, 0.9994], ["Si", 0.8331, 0.6667, 0.0005], ["Si", 0.8324, 0.1652, 0.9996], ["C", 0.1681, 0.6675, 0.0149], ["C", 0.3374, 0.0022, 0.0149], ["C", 0.1654, 0.1656, 0.0145], ["C", 0.331, 0.4987, 0.0145], ["C", 0.4993, 0.8326, 0.0144], ["C", 0.5, 0.333, 0.013], ["C", 0.6645, 0.6644, 0.0141], ["C", 0.8336, 0.9982, 0.0138], ["C", 0.6681, 0.1665, 0.0151], ["C", 0.833, 0.4993, 0.0139], ["C", 0.0024, 0.8317, 0.0148], ["C", 0.0, 0.3335, 0.0133], ["Si", 0.167, 0.6668, 0.0583], ["Si", 0.3343, 0.0006, 0.0582], ["Si", 0.1665, 0.1667, 0.058], ["Si", 0.3328, 0.4996, 0.0581], ["Si", 0.4997, 0.8332, 0.0582], ["Si", 0.5001, 0.3333, 0.0574], ["Si", 0.6659, 0.666, 0.0579], ["Si", 0.8333, 0.9998, 0.0579], ["Si", 0.6668, 0.1667, 0.0583], ["Si", 0.8331, 0.4997, 0.0579], ["Si", 0.0006, 0.8331, 0.0583], ["Si", 0.0, 0.3334, 0.0577], ["C", 0.1667, 0.5, 0.0726], ["C", 0.3333, 0.8333, 0.0726], ["C", 0.1667, 1.0, 0.0726], ["C", 0.3333, 0.3333, 0.0726], ["C", 0.5, 0.6667, 0.0726], ["C", 0.5, 0.1667, 0.0726], ["C", 0.6667, 0.5, 0.0726], ["C", 0.8333, 0.8333, 0.0726], ["C", 0.6667, 1.0, 0.0726], ["C", 0.8333, 0.3333, 0.0726], ["C", 0.0, 0.6667, 0.0726], ["C", 0.0, 0.1667, 0.0726], ["Si", 0.1667, 0.5, 0.1163], ["Si", 0.3333, 0.8333, 0.1163], ["Si", 0.1667, 1.0, 0.1163], ["Si", 0.3333, 0.3333, 0.1163], ["Si", 0.5, 0.6667, 0.1163], ["Si", 0.5, 0.1667, 0.1163], ["Si", 0.6667, 0.5, 0.1163], ["Si", 0.8333, 0.8333, 0.1163], ["Si", 0.6667, 1.0, 0.1163], ["Si", 0.8333, 0.3333, 0.1163], ["Si", 0.0, 0.6667, 0.1163], ["Si", 0.0, 0.1667, 0.1163], ["C", 0.1667, 0.6667, 0.1309], ["C", 0.3333, 0.0, 0.1309], ["C", 0.1667, 0.1667, 0.1309], ["C", 0.3333, 0.5, 0.1309], ["C", 0.5, 0.8333, 0.1309], ["C", 0.5, 0.3333, 0.1309], ["C", 0.6667, 0.6667, 0.1309], ["C", 0.8333, 0.0, 0.1309], ["C", 0.6667, 0.1667, 0.1309], ["C", 0.8333, 0.5, 0.1309], ["C", 0.0, 0.8333, 0.1309], ["C", 0.0, 0.3333, 0.1309], ["Si", 0.1667, 0.6667, 0.1745], ["Si", 0.3333, 0.0, 0.1745], ["Si", 0.1667, 0.1667, 0.1745], ["Si", 0.3333, 0.5, 0.1745], ["Si", 0.5, 0.8333, 0.1745], ["Si", 0.5, 0.3333, 0.1745], ["Si", 0.6667, 0.6667, 0.1745], ["Si", 0.8333, 0.0, 0.1745], ["Si", 0.6667, 0.1667, 0.1745], ["Si", 0.8333, 0.5, 0.1745], ["Si", 0.0, 0.8333, 0.1745], ["Si", 0.0, 0.3333, 0.1745], ["C", 1.0, 0.5, 0.1889], ["C", 0.1667, 0.8333, 0.1889], ["C", 0.0, 0.0, 0.1889], ["C", 0.1667, 0.3333, 0.1889], ["C", 0.3333, 0.6667, 0.1889], ["C", 0.3333, 0.1667, 0.1889], ["C", 0.5, 0.5, 0.1889], ["C", 0.6667, 0.8333, 0.1889], ["C", 0.5, 1.0, 0.1889], ["C", 0.6667, 0.3333, 0.1889], ["C", 0.8333, 0.6667, 0.1889], ["C", 0.8333, 0.1667, 0.1889], ["Si", 1.0, 0.5, 0.2327], ["Si", 0.1667, 0.8333, 0.2327], ["Si", 0.0, 0.0, 0.2327], ["Si", 0.1667, 0.3333, 0.2327], ["Si", 0.3333, 0.6667, 0.2327], ["Si", 0.3333, 0.1667, 0.2327], ["Si", 0.5, 0.5, 0.2327], ["Si", 0.6667, 0.8333, 0.2327], ["Si", 0.5, 1.0, 0.2327], ["Si", 0.6667, 0.3333, 0.2327], ["Si", 0.8333, 0.6667, 0.2327], ["Si", 0.8333, 0.1667, 0.2327], ["C", 0.1667, 0.6667, 0.2473], ["C", 0.3333, 0.0, 0.2473], ["C", 0.1667, 0.1667, 0.2473], ["C", 0.3333, 0.5, 0.2473], ["C", 0.5, 0.8333, 0.2473], ["C", 0.5, 0.3333, 0.2473], ["C", 0.6667, 0.6667, 0.2473], ["C", 0.8333, 0.0, 0.2473], ["C", 0.6667, 0.1667, 0.2473], ["C", 0.8333, 0.5, 0.2473], ["C", 0.0, 0.8333, 0.2473], ["C", 0.0, 0.3333, 0.2473], ["H", 0.1667, 0.6667, 0.272], ["H", 0.3333, 0.0, 0.272], ["H", 0.1667, 0.1667, 0.272], ["H", 0.3333, 0.5, 0.272], ["H", 0.5, 0.8333, 0.272], ["H", 0.5, 0.3333, 0.272], ["H", 0.6667, 0.6667, 0.272], ["H", 0.8333, 0.0, 0.272], ["H", 0.6667, 0.1667, 0.272], ["H", 0.8333, 0.5, 0.272], ["H", 0.0, 0.8333, 0.272], ["H", 0.0, 0.3333, 0.272], ["O", 0.0929, 0.3826, 0.8423], ["O", 0.7282, 0.2964, 0.833], ["O", 0.8369, 0.6807, 0.6715], ["Ti", 0.8708, 0.3676, 0.6918], ["O", 0.2156, 0.6633, 0.8143], ["O", 0.6667, 0.8382, 0.6714], ["O", 0.2448, 0.9639, 0.7927], ["N", 0.313, 0.1458, 0.9602], ["N", 0.9456, 0.3682, 0.7838], ["O", 0.671, 0.0475, 0.8527], ["Ti", 0.6222, 0.1058, 0.8132], ["Ti", 0.1522, 0.3367, 0.7095], ["O", 0.2299, 0.8854, 0.7289], ["O", 0.1532, 0.3252, 0.6687], ["Ti", 0.5069, 0.9788, 0.8781], ["O", 0.519, 0.1363, 0.9076], ["Hf", 0.6289, 0.8793, 0.766], ["Hf", 0.1844, 0.037, 0.7058], ["O", 0.3141, 0.1593, 0.6718], ["O", 0.0569, 0.6048, 0.7501], ["O", 0.4855, 0.7214, 0.7374], ["O", 0.2518, 0.1828, 0.8453], ["Hf", 0.1106, 0.0125, 0.8205], ["N", 0.9151, 0.8937, 0.8437], ["Ti", 0.4808, 0.6586, 0.6947], ["Ti", 0.3017, 0.8739, 0.8275], ["O", 0.292, 0.3377, 0.9082], ["O", 0.1953, 0.8436, 0.9627], ["N", 0.3748, 0.7993, 0.859], ["Ti", 0.3473, 0.0231, 0.9346], ["O", 0.0163, 0.5251, 0.9622], ["O", 0.1287, 0.8377, 0.8452], ["Ti", 0.4747, 0.7279, 0.8291], ["O", 0.822, 0.1646, 0.9618], ["O", 0.6745, 0.3178, 0.9616], ["Ti", 0.8466, 0.4234, 0.7564], ["O", 0.3468, 0.1503, 0.7374], ["O", 0.488, 0.6488, 0.9105], ["N", 0.5589, 0.6907, 0.7938], ["Ti", 0.6985, 0.193, 0.9364], ["O", 0.6871, 0.3565, 0.671], ["Hf", 0.9331, 0.6973, 0.8662], ["O", 0.8241, 0.1893, 0.6716], ["Ti", 0.5193, 0.8204, 0.9338], ["O", 0.8191, 0.8825, 0.781], ["Ti", 0.3295, 0.4814, 0.9335], ["O", 0.2028, 0.5427, 0.9084], ["Hf", 0.0471, 0.7037, 0.7081], ["O", 0.5368, 0.4339, 0.7369], ["O", 0.3539, 0.6818, 0.6705], ["Ti", 0.8294, 0.8689, 0.7013], ["O", 0.651, 0.8263, 0.9622], ["O", 0.0026, 0.9852, 0.9625], ["Hf", 0.4413, 0.5215, 0.7605], ["O", 0.3696, 0.5422, 0.8468], ["O", 0.5309, 0.3926, 0.8636], ["Ti", 0.8259, 0.9605, 0.8745], ["O", 0.0994, 0.1618, 0.7277], ["O", 0.3279, 0.4866, 0.7172], ["O", 0.4697, 0.4944, 0.9615], ["N", 0.0144, 0.5308, 0.6733], ["O", 0.9297, 0.1477, 0.8695], ["Ti", 0.7561, 0.7685, 0.816], ["Hf", 0.6129, 0.389, 0.8156], ["Hf", 0.1483, 0.6718, 0.9327], ["O", 0.811, 0.2885, 0.905], ["O", 0.7707, 0.9933, 0.7255], ["O", 0.9801, 0.8509, 0.7192], ["O", 0.3306, 0.6639, 0.9614], ["O", 0.7588, 0.6021, 0.8329], ["O", 0.1719, 0.327, 0.9608], ["O", 0.6916, 0.7009, 0.7169], ["Hf", 0.8821, 0.3088, 0.8621], ["O", 0.9922, 0.9989, 0.6719], ["Hf", 0.1508, 0.1424, 0.9311], ["O", 0.523, 0.9878, 0.7403], ["Hf", 0.6533, 0.5021, 0.7002], ["N", 0.5103, 0.5246, 0.6717], ["O", 0.4374, 0.3922, 0.7994], ["Ti", 0.3947, 0.186, 0.8746], ["N", 0.2497, 0.0604, 0.9032], ["O", 0.7525, 0.0905, 0.7859], ["O", 0.8335, 0.6788, 0.963], ["O", 0.7495, 0.4796, 0.7799], ["Hf", 0.2393, 0.3438, 0.8188], ["Hf", 0.1919, 0.579, 0.8621], ["O", 0.5287, 0.0204, 0.6734], ["O", 0.725, 0.2496, 0.7265], ["Ti", 0.1269, 0.5343, 0.7812], ["Ti", 0.8912, 0.7973, 0.9293], ["O", 0.9481, 0.9796, 0.9088], ["O", 0.8456, 0.5188, 0.7172], ["N", 0.0759, 0.1555, 0.7982], ["N", 0.4323, 0.066, 0.8479], ["O", 0.6463, 0.9602, 0.9084], ["O", 0.3596, 0.8471, 0.9169], ["N", 0.9838, 0.5376, 0.868], ["O", 0.5371, 0.1847, 0.7895], ["N", 0.763, 0.6916, 0.8964], ["Ti", 0.583, 0.5999, 0.8777], ["Ti", 0.3691, 0.023, 0.7571], ["O", 0.5164, 0.0066, 0.9618], ["O", 0.1587, 0.8494, 0.6722], ["O", 0.0265, 0.7534, 0.9119], ["O", 0.9916, 0.3422, 0.7234], ["Ti", 0.6485, 0.0701, 0.7084], ["Hf", 0.9621, 0.1901, 0.7667], ["N", 0.6388, 0.7752, 0.8526], ["O", 0.485, 0.9, 0.8013], ["N", 0.2266, 0.4358, 0.7756]]}, "structure_after_r2scan": {"lattice_angstrom": [[9.228, 5.328, 0.0], [-9.228, 5.328, 0.0], [0.0, 0.0, 43.284]], "sites_fractional": [["Si", 0.0048, 0.5076, 0.6332], ["Si", 0.1662, 0.8369, 0.6341], ["Si", 0.9993, 0.0006, 0.6335], ["Si", 0.1645, 0.3325, 0.6308], ["Si", 0.3357, 0.6692, 0.6327], ["Si", 0.3306, 0.1662, 0.6344], ["Si", 0.4999, 0.5026, 0.6326], ["Si", 0.666, 0.8338, 0.633], ["Si", 0.5042, 0.0033, 0.6351], ["Si", 0.669, 0.337, 0.6323], ["Si", 0.8339, 0.6702, 0.6331], ["Si", 0.8321, 0.1695, 0.6325], ["C", 0.1703, 0.6723, 0.6191], ["C", 0.3356, 0.0016, 0.6203], ["C", 0.1658, 0.1658, 0.6183], ["C", 0.3322, 0.501, 0.6182], ["C", 0.5015, 0.8366, 0.619], ["C", 0.499, 0.3334, 0.6196], ["C", 0.6675, 0.6692, 0.618], ["C", 0.8331, 0.0022, 0.6195], ["C", 0.6663, 0.1689, 0.6185], ["C", 0.8354, 0.5039, 0.6184], ["C", 0.0006, 0.8356, 0.6186], ["C", 0.9988, 0.3363, 0.6183], ["Si", 0.1672, 0.6678, 0.5752], ["Si", 0.334, 0.0001, 0.5758], ["Si", 0.1664, 0.1658, 0.5749], ["Si", 0.3333, 0.5003, 0.5748], ["Si", 0.5002, 0.8341, 0.5752], ["Si", 0.4995, 0.3329, 0.5754], ["Si", 0.6669, 0.6671, 0.5749], ["Si", 0.8333, 0.0002, 0.5752], ["Si", 0.6661, 0.1667, 0.575], ["Si", 0.8338, 0.5009, 0.575], ["Si", 0.0001, 0.8336, 0.5751], ["Si", 0.9993, 0.3339, 0.5748], ["C", 0.1667, 0.5, 0.5605], ["C", 0.3333, 0.8333, 0.5605], ["C", 0.1667, 1.0, 0.5605], ["C", 0.3333, 0.3333, 0.5605], ["C", 0.5, 0.6667, 0.5605], ["C", 0.5, 0.1667, 0.5605], ["C", 0.6667, 0.5, 0.5605], ["C", 0.8333, 0.8333, 0.5605], ["C", 0.6667, 1.0, 0.5605], ["C", 0.8333, 0.3333, 0.5605], ["C", 0.0, 0.6667, 0.5605], ["C", 0.0, 0.1667, 0.5605], ["Si", 0.1667, 0.5, 0.5168], ["Si", 0.3333, 0.8333, 0.5168], ["Si", 0.1667, 1.0, 0.5168], ["Si", 0.3333, 0.3333, 0.5168], ["Si", 0.5, 0.6667, 0.5168], ["Si", 0.5, 0.1667, 0.5168], ["Si", 0.6667, 0.5, 0.5168], ["Si", 0.8333, 0.8333, 0.5168], ["Si", 0.6667, 1.0, 0.5168], ["Si", 0.8333, 0.3333, 0.5168], ["Si", 0.0, 0.6667, 0.5168], ["Si", 0.0, 0.1667, 0.5168], ["C", 0.1667, 0.6667, 0.5022], ["C", 0.3333, 0.0, 0.5022], ["C", 0.1667, 0.1667, 0.5022], ["C", 0.3333, 0.5, 0.5022], ["C", 0.5, 0.8333, 0.5022], ["C", 0.5, 0.3333, 0.5022], ["C", 0.6667, 0.6667, 0.5022], ["C", 0.8333, 0.0, 0.5022], ["C", 0.6667, 0.1667, 0.5022], ["C", 0.8333, 0.5, 0.5022], ["C", 0.0, 0.8333, 0.5022], ["C", 0.0, 0.3333, 0.5022], ["Si", 0.1667, 0.6667, 0.4586], ["Si", 0.3333, 0.0, 0.4586], ["Si", 0.1667, 0.1667, 0.4586], ["Si", 0.3333, 0.5, 0.4586], ["Si", 0.5, 0.8333, 0.4586], ["Si", 0.5, 0.3333, 0.4586], ["Si", 0.6667, 0.6667, 0.4586], ["Si", 0.8333, 0.0, 0.4586], ["Si", 0.6667, 0.1667, 0.4586], ["Si", 0.8333, 0.5, 0.4586], ["Si", 0.0, 0.8333, 0.4586], ["Si", 0.0, 0.3333, 0.4586], ["C", 1.0, 0.5, 0.4442], ["C", 0.1667, 0.8333, 0.4442], ["C", 0.0, 0.0, 0.4442], ["C", 0.1667, 0.3333, 0.4442], ["C", 0.3333, 0.6667, 0.4442], ["C", 0.3333, 0.1667, 0.4442], ["C", 0.5, 0.5, 0.4442], ["C", 0.6667, 0.8333, 0.4442], ["C", 0.5, 1.0, 0.4442], ["C", 0.6667, 0.3333, 0.4442], ["C", 0.8333, 0.6667, 0.4442], ["C", 0.8333, 0.1667, 0.4442], ["Si", 1.0, 0.5, 0.4004], ["Si", 0.1667, 0.8333, 0.4004], ["Si", 0.0, 0.0, 0.4004], ["Si", 0.1667, 0.3333, 0.4004], ["Si", 0.3333, 0.6667, 0.4004], ["Si", 0.3333, 0.1667, 0.4004], ["Si", 0.5, 0.5, 0.4004], ["Si", 0.6667, 0.8333, 0.4004], ["Si", 0.5, 1.0, 0.4004], ["Si", 0.6667, 0.3333, 0.4004], ["Si", 0.8333, 0.6667, 0.4004], ["Si", 0.8333, 0.1667, 0.4004], ["C", 0.1667, 0.6667, 0.3859], ["C", 0.3333, 0.0, 0.3859], ["C", 0.1667, 0.1667, 0.3859], ["C", 0.3333, 0.5, 0.3859], ["C", 0.5, 0.8333, 0.3859], ["C", 0.5, 0.3333, 0.3859], ["C", 0.6667, 0.6667, 0.3859], ["C", 0.8333, 0.0, 0.3859], ["C", 0.6667, 0.1667, 0.3859], ["C", 0.8333, 0.5, 0.3859], ["C", 0.0, 0.8333, 0.3859], ["C", 0.0, 0.3333, 0.3859], ["H", 0.1667, 0.6667, 0.3611], ["H", 0.3333, 0.0, 0.3611], ["H", 0.1667, 0.1667, 0.3611], ["H", 0.3333, 0.5, 0.3611], ["H", 0.5, 0.8333, 0.3611], ["H", 0.5, 0.3333, 0.3611], ["H", 0.6667, 0.6667, 0.3611], ["H", 0.8333, 0.0, 0.3611], ["H", 0.6667, 0.1667, 0.3611], ["H", 0.8333, 0.5, 0.3611], ["H", 0.0, 0.8333, 0.3611], ["H", 0.0, 0.3333, 0.3611], ["Si", 0.0003, 0.4994, 0.9999], ["Si", 0.1704, 0.8325, 0.0005], ["Si", 0.9996, 0.9968, 0.0006], ["Si", 0.1646, 0.3278, 0.9998], ["Si", 0.332, 0.6621, 0.0006], ["Si", 0.3295, 0.161, 0.9991], ["Si", 0.4949, 0.4949, 0.9992], ["Si", 0.664, 0.8288, 0.0003], ["Si", 0.5031, 0.0003, 0.0004], ["Si", 0.6671, 0.3301, 0.9994], ["Si", 0.832, 0.6644, 0.0006], ["Si", 0.8305, 0.1628, 0.9998], ["C", 0.1672, 0.6648, 0.0148], ["C", 0.3352, 0.9986, 0.0147], ["C", 0.1656, 0.1641, 0.0149], ["C", 0.3303, 0.4959, 0.0146], ["C", 0.4983, 0.8308, 0.0143], ["C", 0.4991, 0.3301, 0.013], ["C", 0.6636, 0.6622, 0.0141], ["C", 0.8315, 0.9965, 0.014], ["C", 0.667, 0.1654, 0.0152], ["C", 0.8326, 0.4975, 0.014], ["C", 0.0013, 0.8306, 0.0144], ["C", 0.9988, 0.3306, 0.0134], ["Si", 0.1669, 0.6664, 0.0583], ["Si", 0.3338, 1.0, 0.0581], ["Si", 0.1668, 0.1665, 0.0582], ["Si", 0.3325, 0.4991, 0.0581], ["Si", 0.4994, 0.833, 0.0581], ["Si", 0.4997, 0.3326, 0.0574], ["Si", 0.6657, 0.6656, 0.0579], ["Si", 0.8328, 0.9994, 0.0579], ["Si", 0.6666, 0.1665, 0.0583], ["Si", 0.833, 0.4993, 0.0579], ["Si", 0.0005, 0.8329, 0.0581], ["Si", 0.9998, 0.3327, 0.0577], ["C", 0.1667, 0.5, 0.0726], ["C", 0.3333, 0.8333, 0.0726], ["C", 0.1667, 1.0, 0.0726], ["C", 0.3333, 0.3333, 0.0726], ["C", 0.5, 0.6667, 0.0726], ["C", 0.5, 0.1667, 0.0726], ["C", 0.6667, 0.5, 0.0726], ["C", 0.8333, 0.8333, 0.0726], ["C", 0.6667, 1.0, 0.0726], ["C", 0.8333, 0.3333, 0.0726], ["C", 0.0, 0.6667, 0.0726], ["C", 0.0, 0.1667, 0.0726], ["Si", 0.1667, 0.5, 0.1163], ["Si", 0.3333, 0.8333, 0.1163], ["Si", 0.1667, 1.0, 0.1163], ["Si", 0.3333, 0.3333, 0.1163], ["Si", 0.5, 0.6667, 0.1163], ["Si", 0.5, 0.1667, 0.1163], ["Si", 0.6667, 0.5, 0.1163], ["Si", 0.8333, 0.8333, 0.1163], ["Si", 0.6667, 1.0, 0.1163], ["Si", 0.8333, 0.3333, 0.1163], ["Si", 0.0, 0.6667, 0.1163], ["Si", 0.0, 0.1667, 0.1163], ["C", 0.1667, 0.6667, 0.1309], ["C", 0.3333, 0.0, 0.1309], ["C", 0.1667, 0.1667, 0.1309], ["C", 0.3333, 0.5, 0.1309], ["C", 0.5, 0.8333, 0.1309], ["C", 0.5, 0.3333, 0.1309], ["C", 0.6667, 0.6667, 0.1309], ["C", 0.8333, 0.0, 0.1309], ["C", 0.6667, 0.1667, 0.1309], ["C", 0.8333, 0.5, 0.1309], ["C", 0.0, 0.8333, 0.1309], ["C", 0.0, 0.3333, 0.1309], ["Si", 0.1667, 0.6667, 0.1745], ["Si", 0.3333, 0.0, 0.1745], ["Si", 0.1667, 0.1667, 0.1745], ["Si", 0.3333, 0.5, 0.1745], ["Si", 0.5, 0.8333, 0.1745], ["Si", 0.5, 0.3333, 0.1745], ["Si", 0.6667, 0.6667, 0.1745], ["Si", 0.8333, 0.0, 0.1745], ["Si", 0.6667, 0.1667, 0.1745], ["Si", 0.8333, 0.5, 0.1745], ["Si", 0.0, 0.8333, 0.1745], ["Si", 0.0, 0.3333, 0.1745], ["C", 1.0, 0.5, 0.1889], ["C", 0.1667, 0.8333, 0.1889], ["C", 0.0, 0.0, 0.1889], ["C", 0.1667, 0.3333, 0.1889], ["C", 0.3333, 0.6667, 0.1889], ["C", 0.3333, 0.1667, 0.1889], ["C", 0.5, 0.5, 0.1889], ["C", 0.6667, 0.8333, 0.1889], ["C", 0.5, 1.0, 0.1889], ["C", 0.6667, 0.3333, 0.1889], ["C", 0.8333, 0.6667, 0.1889], ["C", 0.8333, 0.1667, 0.1889], ["Si", 1.0, 0.5, 0.2327], ["Si", 0.1667, 0.8333, 0.2327], ["Si", 0.0, 0.0, 0.2327], ["Si", 0.1667, 0.3333, 0.2327], ["Si", 0.3333, 0.6667, 0.2327], ["Si", 0.3333, 0.1667, 0.2327], ["Si", 0.5, 0.5, 0.2327], ["Si", 0.6667, 0.8333, 0.2327], ["Si", 0.5, 1.0, 0.2327], ["Si", 0.6667, 0.3333, 0.2327], ["Si", 0.8333, 0.6667, 0.2327], ["Si", 0.8333, 0.1667, 0.2327], ["C", 0.1667, 0.6667, 0.2473], ["C", 0.3333, 0.0, 0.2473], ["C", 0.1667, 0.1667, 0.2473], ["C", 0.3333, 0.5, 0.2473], ["C", 0.5, 0.8333, 0.2473], ["C", 0.5, 0.3333, 0.2473], ["C", 0.6667, 0.6667, 0.2473], ["C", 0.8333, 0.0, 0.2473], ["C", 0.6667, 0.1667, 0.2473], ["C", 0.8333, 0.5, 0.2473], ["C", 0.0, 0.8333, 0.2473], ["C", 0.0, 0.3333, 0.2473], ["H", 0.1667, 0.6667, 0.272], ["H", 0.3333, 0.0, 0.272], ["H", 0.1667, 0.1667, 0.272], ["H", 0.3333, 0.5, 0.272], ["H", 0.5, 0.8333, 0.272], ["H", 0.5, 0.3333, 0.272], ["H", 0.6667, 0.6667, 0.272], ["H", 0.8333, 0.0, 0.272], ["H", 0.6667, 0.1667, 0.272], ["H", 0.8333, 0.5, 0.272], ["H", 0.0, 0.8333, 0.272], ["H", 0.0, 0.3333, 0.272], ["O", 0.0872, 0.3447, 0.8438], ["O", 0.7185, 0.2658, 0.832], ["O", 0.8317, 0.6742, 0.6712], ["Ti", 0.8668, 0.3552, 0.691], ["O", 0.2182, 0.6313, 0.8143], ["O", 0.6629, 0.8289, 0.6715], ["O", 0.2393, 0.9342, 0.7924], ["N", 0.3104, 0.1372, 0.9597], ["N", 0.939, 0.3474, 0.7842], ["O", 0.667, 0.0223, 0.8514], ["Ti", 0.6228, 0.077, 0.8119], ["Ti", 0.146, 0.3207, 0.7086], ["O", 0.2295, 0.8683, 0.7284], ["O", 0.148, 0.3163, 0.668], ["Ti", 0.4987, 0.9503, 0.878], ["O", 0.511, 0.1164, 0.9067], ["Hf", 0.6267, 0.8529, 0.7656], ["Hf", 0.1831, 0.0215, 0.7052], ["O", 0.3114, 0.1521, 0.672], ["O", 0.0583, 0.587, 0.75], ["O", 0.4776, 0.6988, 0.7377], ["O", 0.2398, 0.1473, 0.8446], ["Hf", 0.1, 0.9774, 0.8198], ["N", 0.9045, 0.8585, 0.8435], ["Ti", 0.4761, 0.6453, 0.6946], ["Ti", 0.2964, 0.8449, 0.8272], ["O", 0.2918, 0.3216, 0.9085], ["O", 0.1919, 0.8337, 0.9622], ["N", 0.3695, 0.7706, 0.8593], ["Ti", 0.344, 0.0105, 0.9353], ["O", 0.0155, 0.5169, 0.9624], ["O", 0.1169, 0.7992, 0.8429], ["Ti", 0.4677, 0.6964, 0.8287], ["O", 0.8163, 0.1598, 0.962], ["O", 0.6738, 0.319, 0.9613], ["Ti", 0.8439, 0.4017, 0.7552], ["O", 0.3397, 0.131, 0.7381], ["O", 0.4846, 0.6262, 0.9103], ["N", 0.5478, 0.661, 0.7934], ["Ti", 0.6916, 0.1878, 0.9375], ["O", 0.6862, 0.3482, 0.6706], ["Hf", 0.923, 0.655, 0.8634], ["O", 0.823, 0.1799, 0.671], ["Ti", 0.5164, 0.796, 0.9328], ["O", 0.809, 0.8458, 0.7808], ["Ti", 0.3236, 0.4624, 0.9344], ["O", 0.1981, 0.5247, 0.9088], ["Hf", 0.0483, 0.6891, 0.7081], ["O", 0.5316, 0.4185, 0.7356], ["O", 0.3515, 0.6724, 0.6707], ["Ti", 0.8288, 0.8541, 0.7003], ["O", 0.6466, 0.8177, 0.9625], ["O", 0.0047, 0.9967, 0.9633], ["Hf", 0.4284, 0.4936, 0.7598], ["O", 0.3648, 0.5107, 0.8467], ["O", 0.5172, 0.3599, 0.8619], ["Ti", 0.8158, 0.9273, 0.8746], ["O", 0.0953, 0.1459, 0.7272], ["O", 0.3214, 0.4692, 0.7166], ["O", 0.4682, 0.4853, 0.9618], ["N", 0.0119, 0.5204, 0.6732], ["O", 0.9229, 0.1152, 0.8724], ["Ti", 0.7474, 0.7348, 0.8159], ["Hf", 0.6013, 0.3538, 0.8136], ["Hf", 0.1515, 0.6589, 0.9332], ["O", 0.7999, 0.2635, 0.9039], ["O", 0.7695, 0.9763, 0.725], ["O", 0.9793, 0.8365, 0.7186], ["O", 0.3295, 0.6545, 0.9616], ["O", 0.7532, 0.5681, 0.83], ["O", 0.1695, 0.3198, 0.9611], ["O", 0.6879, 0.6891, 0.7169], ["Hf", 0.8705, 0.2716, 0.8614], ["O", 0.9907, 0.9901, 0.6717], ["Hf", 0.1451, 0.1263, 0.9311], ["O", 0.5212, 0.9687, 0.7397], ["Hf", 0.654, 0.4931, 0.6999], ["N", 0.5084, 0.5144, 0.6718], ["O", 0.4273, 0.3636, 0.7981], ["Ti", 0.3869, 0.1572, 0.8747], ["N", 0.2385, 0.0355, 0.9038], ["O", 0.7534, 0.0663, 0.7852], ["O", 0.8295, 0.6667, 0.9631], ["O", 0.7364, 0.4456, 0.7781], ["Hf", 0.2309, 0.3089, 0.8188], ["Hf", 0.1834, 0.5444, 0.8619], ["O", 0.5263, 0.0117, 0.6732], ["O", 0.7226, 0.2336, 0.7255], ["Ti", 0.1211, 0.5081, 0.7805], ["Ti", 0.8748, 0.7482, 0.9253], ["O", 0.9264, 0.9294, 0.9089], ["O", 0.8452, 0.5079, 0.7173], ["N", 0.0671, 0.1227, 0.798], ["N", 0.42, 0.0328, 0.8484], ["O", 0.6407, 0.9256, 0.9055], ["O", 0.3629, 0.8335, 0.9171], ["N", 0.9745, 0.4994, 0.8643], ["O", 0.5266, 0.1525, 0.789], ["N", 0.7462, 0.6323, 0.8948], ["Ti", 0.5642, 0.562, 0.8774], ["Ti", 0.3665, 0.0042, 0.7571], ["O", 0.5155, 0.009, 0.9618], ["O", 0.1566, 0.8405, 0.6722], ["O", 0.0192, 0.7157, 0.909], ["O", 0.989, 0.331, 0.7227], ["Ti", 0.6454, 0.0511, 0.7078], ["Hf", 0.9709, 0.1767, 0.7662], ["N", 0.6301, 0.74, 0.8529], ["O", 0.4844, 0.8733, 0.8012], ["N", 0.208, 0.395, 0.7742]]}, "definitions": "The barrier for holes is the channel's valence edge less the insulator's, and that for electrons is the insulator's conduction edge less the channel's. By our own rule, the glass's valence edge passes over one filled level for every 20 anions, which in oxides usually puts it 0.2 to 0.7 eV under the highest, and with nitrogen can put it further. Its conduction edge passes over up to as many empty levels that are spread over fewer than ten atoms.", "run_times": ["r²SCAN and HSE06 on the channel's crystal (8 atoms): 8 s on 16 vCPUs (Intel Xeon).", "melt, quench and vibrations of the glass with PET-MAD, 6 runs (104 atoms): 2,111 to 2,262 s each on 4 vCPUs (AMD EPYC).", "r²SCAN relaxation of the glass in the DFT code, 6 runs (104 atoms): 177 to 877 s each on 16 vCPUs (AMD EPYC, Intel Xeon).", "levels of the glass in the DFT code, once with HSE06 and twice with dielectric-dependent PBE0, 6 runs (104 atoms): 385 to 1,168 s each on 16 vCPUs (AMD EPYC, Intel Xeon).", "melt and quench of the insulator on the channel with PET-MAD, 10 runs (278 atoms): 1,359 to 2,768 s each on 16 vCPUs (AMD EPYC).", "r²SCAN relaxation of the stack in the DFT code, 10 runs (374 atoms): 246 to 923 s each on 16 vCPUs (AMD EPYC, Intel Xeon)."]}